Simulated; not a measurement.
{"formula": "La3Pd2Al9", "space_group": "Immm", "property": "orbital make-up of the electronic states", "method": {"name": "r²SCAN, with Löwdin's projections of the states", "program": "our DFT code", "known_error": "In our tests on 61 crystals, our DFT code and VASP agreed within 0.05 eV on a centre and 1 point on a share nine times in ten, but another choice of orbitals often changes a share by 10 to 60% of itself, and typically moves a centre by 0.1 eV, or by 0.3 for an early metal's d and 0.7 for a metal's p."}, "notes": ["Our DFT code projects the states on free atoms' orbitals, made orthogonal by Löwdin's method, and our own script averages over energy, so counts and shares are approximate.", "A shell's centre is the mean energy of the middle 80% of its filled states, over all its element's atoms, and its marks are the means around their 10% and 90% points. Its count includes its share of the bonds, so a formally empty shell has one too.", "Energies are from the Fermi level, and states are counted down to −12 eV, or −17 for La 5d and Al 3p. A shell may have gaps between its marks, so its centre is a mean and needn't be a level. Weight in a distant band can pull a mark far out, and the centre too.", "Densities of states are of both spins, and are converged to about 5%, except beside narrow peaks and in dips. Those at the Fermi level are averaged over about 0.1 eV, so beside a steep edge they take in its tail.", "The rest of the states lies in shells that aren't named, such as most elements' outer s, or in no orbital, as between the atoms. Most metals' empty p shells aren't projected on, so their neighbours' counts and shares take in part of that weight.", "The d shell of La is wide enough to take in part of the neighbours' states, so its weight in the filled states and at the Fermi level can be too high.", "The f shell of La is empty in the free atom, so its count is mixed in from other states, and its weight in the filled states and at the Fermi level depends much on the projection."], "values": {"filled_shells": {"La 5d": {"electrons_per_atom": 2.4, "centre_eV": -2.24, "lower_mark_eV": -6.1, "upper_mark_eV": -0.4}, "La 4f": {"electrons_per_atom": 0.1, "centre_eV": -1.71, "lower_mark_eV": -4.5, "upper_mark_eV": -0.3}, "Pd 4d": {"electrons_per_atom": 9.3, "centre_eV": -3.69, "lower_mark_eV": -5.0, "upper_mark_eV": -2.2}, "Al 3p": {"electrons_per_atom": 2.2, "centre_eV": -2.91, "lower_mark_eV": -7.3, "upper_mark_eV": -0.7}}, "states_at_the_fermi_level_per_eV_per_atom": 0.33, "mean_states_per_eV_per_atom_in_ranges_from_the_fermi_level": {"−1.5 to 0 eV": 0.53, "−0.3 to 0 eV": 0.33, "0 to 0.3 eV": 0.35, "0 to 1.5 eV": 0.4}, "shares_at_the_fermi_level_percent": {"La 5d": 42, "Al 3p": 34, "Pd 4d": 6, "La 4f": 3, "the rest": 15}, "states_at_the_fermi_level_per_eV_per_atom_of_its_element": {"La 5d": 0.65, "La 4f": 0.051, "Pd 4d": 0.14, "Al 3p": 0.18}}, "structure": {"cell": {"a": 4.432, "b": 10.048, "c": 12.836}, "sites": [["La", "2a", 0, 0, 0], ["La", "4i", 0, 0, 0.3078], ["Pd", "4h", 0, 0.2116, 0.5], ["Al", "2d", 0.5, 0, 0.5], ["Al", "8l", 0, 0.2799, 0.1253], ["Al", "8l", 0, 0.3623, 0.3392]], "relaxed_in": "r²SCAN", "starting_structure": "a calculated one from the Alexandria database"}, "ground_state": {"method": "r²SCAN", "program": "our DFT code", "energy_above_hull_meV_per_atom": 45, "magnetic_order": "none"}, "notes_on_the_results": {"notes": ["Within 1.5 eV of the Fermi level the density of states, per eV and atom and averaged over about 0.1 eV, is highest (0.67) at −1.00 eV. Within 1.5 eV of the Fermi level it is lowest (0.32) at −0.15 eV."]}, "run_times": {"this_property": ["Our DFT code, r²SCAN single point with density of states (14 atoms, 9×9×9 k-mesh, 16×16×16 k-mesh for the density of states): 76 s on 16 vCPUs (AMD EPYC)."]}}